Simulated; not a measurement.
{"formula": "K2ReBr2Cl4", "space_group": "C2/m", "property": "orbital make-up of the electronic states", "method": {"name": "r²SCAN+rVV10, with Löwdin's projections of the states", "program": "our DFT code", "known_error": "In our tests on 61 crystals, our DFT code and VASP agreed within 0.05 eV on a centre and 1 point on a share nine times in ten, but another choice of orbitals often changes a share by 10 to 60% of itself, and typically moves a centre by 0.1 eV, or by 0.3 for an early metal's d and 0.7 for a metal's p."}, "notes": ["Our DFT code projects the states on free atoms' orbitals, made orthogonal by Löwdin's method, and our own script averages over energy, so counts and shares are approximate.", "A shell's centre is the mean energy of the middle 80% of its filled states, over all its element's atoms, and its marks are the means around their 10% and 90% points. Its count includes its share of the bonds, so a formally empty shell has one too.", "Energies are from the valence-band top, and states are counted down to −12 eV, or −17 for K 3p, Br 4p and Cl 3p. A shell may have gaps between its marks, so its centre is a mean and needn't be a level. Weight in a distant band can pull a mark far out, and the centre too.", "The shares of the highest filled and the lowest empty state are means over any states that are degenerate with them. Those within 0.3 eV can differ, since a flatter band nearby can outweigh that state.", "The rest of the states lies in shells that aren't named, such as most elements' outer s, or in no orbital, as between the atoms. Most metals' empty p shells aren't projected on, so their neighbours' counts and shares take in part of that weight.", "These states are calculated without spin–orbit coupling, which would split Br 4p and Re 5d.", "The remaining notes are on the crystal's structure and ground state.", "Without a U, the gap in r²SCAN+rVV10 of a compound with moments on an open d shell can be several times too narrow.", "With spin–orbit coupling a gap in r²SCAN+rVV10 is usually too narrow, so it needn't be nearer the real one than the gap without.", "The magnetic orders were compared without spin–orbit coupling, which is strong on Re, and can change which is lowest.", "r²SCAN+rVV10 can choose the wrong magnetic order, or give one to a crystal that really has none."], "structure": {"cell": {"a": 12.241, "b": 6.957, "c": 7.043, "beta": 124.94}, "sites": [["K", "4i", 0.2492, 0, 0.7693], ["Re", "2a", 0, 0, 0], ["Br", "4i", 0.2485, 0, 0.2964], ["Cl", "8j", 0.0235, 0.2393, 0.788]], "relaxed_in": "r²SCAN+rVV10", "starting_structure": "a calculated one from the Alexandria database"}, "values": {"filled_shells": {"K 3p": {"electrons_per_atom": 6.0, "centre_eV": -12.76, "lower_mark_eV": -12.8, "upper_mark_eV": -12.7}, "Re 5d": {"electrons_per_atom": 5.0, "centre_eV": -3.01, "lower_mark_eV": -4.8, "upper_mark_eV": -0.3}, "Br 4p": {"electrons_per_atom": 5.4, "centre_eV": -2.3, "lower_mark_eV": -4.3, "upper_mark_eV": -1.1}, "Cl 3p": {"electrons_per_atom": 5.5, "centre_eV": -2.9, "lower_mark_eV": -4.8, "upper_mark_eV": -1.3}}, "shares_within_0.3_eV_of_the_valence_band_top_percent": {"Re 5d": 54, "Cl 3p": 28, "Br 4p": 16, "the rest": 2}, "shares_within_0.3_eV_of_the_conduction_band_bottom_percent": {"Re 5d": 76, "Cl 3p": 13, "Br 4p": 7, "the rest": 4}, "shares_of_the_highest_filled_state_percent": {"Re 5d": 54, "Cl 3p": 45, "the rest": 1}, "shares_of_the_lowest_empty_state_percent": {"Re 5d": 78, "Cl 3p": 15, "the rest": 7}}, "ground_state": {"method": "r²SCAN+rVV10", "program": "our DFT code", "energy_above_hull_meV_per_atom": 3, "magnetic_order": "antiferromagnetic"}, "notes_on_the_results": {"notes": ["The highest energy at which K 3p holds most of the states is −12.69 eV, and the next band begins 6.95 eV above that."]}, "run_times": {"this_property": ["Our DFT code, r²SCAN+rVV10 single point with density of states (18 atoms, 48 k-points, 384-point k-mesh for the density of states, spin-polarised): 2.6 min on 16 vCPUs (Intel Xeon)."]}}